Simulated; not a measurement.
{"formula": "CdRhIO6", "space_group": "P-31c", "property": "electric field gradients and quadrupole couplings", "method": {"name": "r²SCAN", "program": "dft", "known_error": "In our tests on 74 crystals, 83 quadrupole couplings of various elements lay typically 10% from the measured ones, and within 25% four times in five, though small ones can be far off."}, "notes": ["The gradients are for atoms at rest. Vzz is the tensor's principal value of largest size. A coupling is the size of eQVzz/h, for the isotope's tabulated quadrupole moment Q (Stone, IAEA, INDC(NDS)-0833, 2021).", "Spin–orbit coupling is left out, which can move the gradients at and beside I. In our tests it moved some heavy elements' by next to nothing, and Bi's in Bi₂Se₃ by over half.", "The remaining notes are on the crystal's structure and ground state.", "The gap of an oxide of Zn, Cd, In or tetravalent Sn in r²SCAN is often half the real one."], "caution": "Some of these results are doubtful; see the notes after them.", "values": {"sites": {"Cd": {"Vzz_1e21_V_per_m2": -2.52, "asymmetry": 0.0}, "Rh": {"Vzz_1e21_V_per_m2": -1.0, "asymmetry": 0.0}, "I": {"Vzz_1e21_V_per_m2": 6.98, "asymmetry": 0.0, "Vzz_axis": "along c", "isotope": "127I", "quadrupole_coupling_size_MHz": 116, "highest_NQR_line_MHz": 34.8}, "O": {"Vzz_1e21_V_per_m2": -13.8, "asymmetry": 0.86, "isotope": "17O", "quadrupole_coupling_size_MHz": 8.52, "highest_NQR_line_MHz": 2.31}}}, "structure": {"cell": {"a": 5.179, "c": 9.608}, "sites": [["Cd", "2b", 0, 0, 0], ["Rh", "2c", "1/3", "2/3", 0.25], ["I", "2d", "2/3", "1/3", 0.25], ["O", "12i", 0.015, 0.3704, 0.6396]], "relaxed_in": "r²SCAN", "starting_structure": "a calculated one from the Alexandria database"}, "ground_state": {"method": "r²SCAN", "program": "dft", "energy_above_hull_meV_per_atom": 6, "magnetic_order": "none"}, "notes_on_the_results": {"notes": ["By Löwdin's projections, I's p orbital along the axis of Vzz holds 0.82 electrons, and the two across it 0.84 each on average. These counts move charge from anions to cations, so they compare only between sites with like neighbours, and to about 0.03 electron. In our tests an imbalance of under 0.2 electron followed the gradient poorly.", "Where the asymmetry is near 1, Vzz's sign and axis say little."]}, "run_times": {"this_property": ["r²SCAN single point with electric field gradients (18 atoms, 196 k-points): 12 s on 4 vCPUs (Intel Xeon).", "r²SCAN single point (18 atoms, 196 k-points): 14 s on 4 vCPUs (Intel Xeon).", "Together these used 1.7 vCPU-minutes."]}}